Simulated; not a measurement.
{"film": "amorphous In–Ga–Zn oxide (In:Ga:Zn = 1:2:1)", "defect": "one H in an oxygen vacancy", "method": "Plane-wave PAW DFT in VASP 6.6.1, with the potentials In_d, Ga_d_GW, Zn, O and H, at 450 eV, in a periodic amorphous cell of about 72 metal atoms, made self-consistent at the one k-point (¼, ¼, ¼). Each run begins with a rough one in PBEsol, which in a charged cell gives a BRMIX warning, as it starts from neutral atoms. Every run is a single point at a structure that r²SCAN relaxed in our DFT code, in a cell that a learned potential had quenched. A defect's structure is a minimum from a search about one site. It needn't be the lowest there, nor its charge the stable one. The cell has one defect for about 100 O, and a uniform background cancels any charge. Its O are matched to the perfect film's by the least movement, which also names any vacant site, and a distance from the defect is from the nearest of that site and its H. r²SCAN and LAK are meta-GGAs, and HSE06 is a screened hybrid. A quadrupole coupling, as NMR sees it, is C_Q = eQV_zz/h, where V_zz is the largest principal value in size of the electric field gradient at the nucleus, with the atoms at rest and no spin. η is that tensor's asymmetry, from 0 to 1, and near 1 the sign of C_Q means little. Q is 2.85783 for ²H, −25.58 for ¹⁷O, 772 for ¹¹⁵In, 107 for ⁷¹Ga and 122 for ⁶⁷Zn, in mb (Pyykkö, Mol. Phys. 116, 1328, 2018), the last good to 8%. The cores are frozen, so their polarisation is left out. The atoms described are any H, any hydroxyl's O, the nearest metal to any H on metal and, where electrons are trapped, the nearby metal or pair of metals whose spheres gain most s electrons in r²SCAN. Beside an H, those must also match the metals that hold the electrons in our DFT code. If that leaves no O or no metal, the most changed one is added, which is that within 4 Å whose 1s level the defect moves most, up or down. In, Ga and Zn count as bonded to O within 2.65, 2.35 and 2.5 Å, and to H within 2.45, 2.2 and 2.25, and H to O within 1.3.", "film's_making": "The film is modelled by 8 cubic, periodic and stoichiometric cells of 171 atoms, with no surface and no hydrogen of their own. A learned potential cooled each from a melt, at 10 K/ps from 1,900 to 700 K, at no pressure. r²SCAN relaxed the cells to zero pressure, though a cube keeps a shear stress of about 1 GPa, and aged them: it put a vacancy (neutral, and +2) or a proton at each O, or a hydride beside each metal atom, relaxed, undid that and relaxed again, and kept any form that was over 0.04 eV lower with no O–O or metal–metal bond. A wider search can still find lower ones. A sputtered or ALD film isn't made so, and its structure may differ.", "known_errors": "Against PySCF's r²SCAN with all electrons in 11 small molecules, the gradients at In, Ga and Zn were on average 10 to 12% too small with the usual potentials, and 2 to 4% with semicore ones, which free the next s and p shells. With either they were about 4% too small at O, and 3% too large at H. In four cells of amorphous InGaZnO₄, semicore potentials raised In's by 10%, Ga's by 9% and Zn's by 4%. No value here is corrected for that. In five defects' cells with the usual potentials, a cutoff of 600 eV or four k-points moved an element's in r²SCAN by under 1% on average. No larger cell was tried, and no second code has repeated a film.", "lab_check": "Against seven measured couplings of Zn, Ga and O in crystalline oxides and hydroxides, r²SCAN's median miss was 20%, which misses our bar of 15%, LAK's 20% and HSE06's 18%. r²SCAN's were 20 to 26% too small at three Ga, 43% at the one Zn, and up to 17% too large at three O. With semicore potentials, which we tried afterwards, its median miss was 18%. We found none at In or H, or in a film.", "series": "Quadrupole couplings: single H atoms in oxygen vacancies in amorphous In–Ga–Zn oxide (In:Ga:Zn = 1:2:1)", "cell": {"name": "cell 7, site 159", "atoms_with_no_defect": "In18 Ga36 Zn18 O99", "side_Å": 12.81, "film's_density_g/cm³": 5.66}, "charge": "+1", "hydrogen_is": "H on metal", "metals_about_the_vacant_site_in_the_perfect_film": "Ga2Zn", "atoms_within_4_Å_of_the_defect_or_described_below,_by_their_numbers_in_this_cell,_xyz_in_Å": "the vacant site: 0.11 -0.02 -0.04; H 170: 0.00 0.00 0.00; Ga 45: -1.30 -0.52 -0.72; Zn 56: 0.34 -1.97 1.72; Ga 30: 1.02 1.83 -1.78; O 83: -0.32 2.58 -0.80; O 106: -0.63 -1.84 -1.96; O 122: -2.70 -0.18 0.52; O 132: -0.49 -0.46 2.68; O 141: 2.17 -1.45 -1.29; Ga 33: 0.01 2.64 1.04; Ga 40: -2.07 0.35 2.15; O 121: 2.52 1.56 -0.88; O 117: -2.06 0.35 -2.18; O 115: -1.11 -2.77 0.49; O 125: 1.70 2.23 1.68; O 156: -1.52 2.14 1.97; Zn 55: 1.37 -1.28 -3.01; O 161: 0.84 0.80 -3.35; In 15: 3.67 -0.12 -0.78; Ga 20: -0.51 -3.47 -1.09; O 77: 1.87 -3.09 1.03", "nuclei": [{"nucleus": "²H of atom 170", "is": "an H on metal", "neighbours_(and_how_many_O_each_metal_has)": "Ga at 1.57 Å (3 O); nearest O at 2.72 and 2.76 Å", "C_Q_MHz": {"r²SCAN": 0.069, "LAK": 0.072, "HSE06": 0.07}, "η": {"r²SCAN": 0.07, "LAK": 0.08, "HSE06": 0.08}}, {"nucleus": "¹⁷O of atom 83", "is": "the most changed O within 4 Å", "neighbours_(and_how_many_O_each_metal_has)": "Ga at 1.82 Å (4 O), Ga at 1.87 Å (4 O), In at 2.24 Å (6 O)", "from_the_defect_Å": 2.72, "in_the_perfect_film": "Ga at 1.85 Å (4 O), Ga at 1.86 Å (4 O), In at 2.16 Å (6 O)", "moved_from_there_Å": 0.08, "in_the_perfect_film_in_r²SCAN": {"C_Q_MHz": 5.75, "η": 0.38}, "C_Q_MHz": {"r²SCAN": 5.4, "LAK": 5.11, "HSE06": 5.56}, "η": {"r²SCAN": 0.47, "LAK": 0.47, "HSE06": 0.48}}, {"nucleus": "⁷¹Ga of atom 45", "is": "the nearest metal to an H on metal", "neighbours": "O at 1.87, 1.90 and 1.92 Å; H at 1.57 Å; nearest metal Zn at 3.00 Å", "from_the_defect_Å": 1.57, "in_the_perfect_film": "O at 1.84, 1.91, 1.92, 1.97 and 2.14 Å; nearest metal Ga at 2.92 Å", "moved_from_there_Å": 0.29, "in_the_perfect_film_in_r²SCAN": {"C_Q_MHz": 14.8, "η": 0.32}, "C_Q_MHz": {"r²SCAN": 28.7, "LAK": 28.9, "HSE06": 29.5}, "η": {"r²SCAN": 0.72, "LAK": 0.71, "HSE06": 0.71}}], "other_atoms_within_4_Å": {"columns": "the atom (and its neighbours), its distance from the defect in Å, C_Q in MHz in the perfect film in r²SCAN, the same here in r²SCAN, LAK and HSE06, and η here in r²SCAN", "rows": ["Zn 56 (5 O, was 6 O) 2.64 -21.4 -17.1 -17.4 -17.7 0.09", "Ga 30 (4 O) 2.70 -11.0 28.0 28.2 29.1 0.26", "O 106 (Ga2Zn2) 2.74 1.05 1.60 1.50 1.70 0.81", "O 122 (Ga3) 2.76 5.75 5.84 5.47 6.03 0.07", "O 132 (Ga2Zn) 2.76 5.61 5.72 5.37 5.91 0.30", "O 141 (InGaZn) 2.81 5.81 5.01 4.70 5.17 0.18", "Ga 33 (4 O) 2.84 13.2 -11.0 -11.0 -11.4 0.77", "Ga 40 (4 O) 3.01 10.0 11.2 11.2 11.6 0.50", "O 121 (InGa2) 3.01 3.84 4.75 4.34 5.01 0.78", "O 117 (Ga2Zn2) 3.03 3.62 3.79 3.53 3.96 0.73", "O 115 (Ga2Zn, was Ga3Zn) 3.03 3.41 5.06 4.83 5.16 0.04", "O 125 (Ga2Zn) 3.25 5.57 5.52 5.17 5.65 0.64", "O 156 (Ga2Zn) 3.28 5.39 5.58 5.16 5.79 0.51", "Zn 55 (5 O, was 4 O) 3.47 -36.7 -39.5 -40.0 -41.4 0.09", "O 161 (Ga2Zn2) 3.49 -4.20 -3.27 -3.26 -3.31 0.28", "In 15 (5 O) 3.64 -84 -110 -109 -116 0.61", "Ga 20 (4 O) 3.66 -20.8 -21.0 -20.9 -22.0 0.71", "O 77 (InGa2Zn) 3.70 1.06 1.15 1.05 1.26 0.50"]}, "run_times": ["r²SCAN ground state, with core levels and field gradients, in VASP, 2 runs (171 atoms): 529 to 662 s each on 16 vCPUs (AMD EPYC, Intel Xeon).", "LAK ground state, with core levels and field gradients, in VASP (171 atoms): 1,061 s on 16 vCPUs (AMD EPYC).", "HSE06 ground state, with core levels and field gradients, in VASP (171 atoms): 2,763 s on 16 vCPUs (Intel Xeon)."]}